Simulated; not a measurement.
{"formula": "K8OI3Br3", "space_group": "R-3m", "property": "electric field gradients and quadrupole couplings", "method": {"name": "r²SCAN+rVV10", "program": "dft", "known_error": "In our tests on 74 crystals, 83 quadrupole couplings of various elements lay typically 10% from the measured ones, and within 25% four times in five, though small ones can be far off."}, "notes": ["The gradients are for atoms at rest. Vzz is the tensor's principal value of largest size. A coupling is the size of eQVzz/h, for the isotope's tabulated quadrupole moment Q (Stone, IAEA, INDC(NDS)-0833, 2021). A site's number counts its element's sites in the structure's order.", "Spin–orbit coupling is left out, which can move the gradients at and beside I. In our tests it moved some heavy elements' by next to nothing, and Bi's in Bi₂Se₃ by over half.", "The remaining notes are on the crystal's structure and ground state.", "The gap in r²SCAN+rVV10 is typically 20 to 30% too narrow, by our tests."], "values": {"sites": {"K1": {"Vzz_1e21_V_per_m2": -0.22, "asymmetry": 0.0, "isotope": "39K", "quadrupole_coupling_size_MHz": 0.325, "highest_NQR_line_MHz": 0.163}, "K2": {"Vzz_1e21_V_per_m2": -1.87, "asymmetry": 0.13, "isotope": "39K", "quadrupole_coupling_size_MHz": 2.72, "highest_NQR_line_MHz": 1.37}, "O": {"Vzz_1e21_V_per_m2": -0.085, "asymmetry": 0.0, "isotope": "17O", "quadrupole_coupling_size_MHz": 0.053, "highest_NQR_line_MHz": 0.016}, "I": {"Vzz_1e21_V_per_m2": 5.17, "asymmetry": 0.52, "isotope": "127I", "quadrupole_coupling_size_MHz": 86.0, "highest_NQR_line_MHz": 24.6}, "Br": {"Vzz_1e21_V_per_m2": 2.23, "asymmetry": 0.46, "Vzz_axis": "at right angles to c", "isotope": "79Br", "quadrupole_coupling_size_MHz": 16.6, "highest_NQR_line_MHz": 8.6}}}, "structure": {"cell": {"a": 9.306, "c": 23.74}, "sites": [["K", "6c", 0, 0, 0.2566], ["K", "18h", 0.1353, 0.8647, 0.0628], ["O", "3a", 0, 0, 0], ["I", "9d", 0.5, 0, 0.5], ["Br", "9e", 0.5, 0, 0]], "relaxed_in": "r²SCAN+rVV10", "starting_structure": "a calculated one from the Alexandria database"}, "ground_state": {"method": "r²SCAN+rVV10", "program": "dft", "energy_above_hull_meV_per_atom": 40, "magnetic_order": "none"}, "notes_on_the_results": {"notes": ["By Löwdin's projections, Br's p orbital along the axis of Vzz holds 1.92 electrons, and the two across it 1.94 each on average. These counts move charge from anions to cations, so they compare only between sites with like neighbours, and to about 0.03 electron. In our tests an imbalance of under 0.2 electron followed the gradient poorly."]}, "run_times": {"this_property": ["r²SCAN+rVV10 single point with electric field gradients (15 atoms, 4×4×4 k-mesh): 34 s on 4 vCPUs (Intel Xeon).", "r²SCAN+rVV10 single point (15 atoms, 4×4×4 k-mesh): 57 s on 4 vCPUs (Intel Xeon).", "Together these used 6.1 vCPU-minutes."]}}